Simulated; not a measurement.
{"title": "NH₂* + H* → NH₃(g), at two neighbouring top atoms (B–NH₂ and Ga–H) on otherwise H-covered GaN(0001)", "sort": "recombinative desorption", "process": "epitaxy on GaN from the vapour, or its doping, pretreatment or contamination", "equation": "NH₂* + H* → NH₃(g)", "surface": "H-covered GaN(0001): the face that ends in Ga. Three top atoms in four bear H, except at the reacting site. The site is two neighbouring top atoms (B and Ga), of which the first bears NH₂ and the second H. In the equation, * marks a group on the surface.", "series": [{"series": "recombinative desorption, as the site's atoms change (reaction: NH₂* + H* → NH₃(g); crystal: GaN; face: (0001); cover of the other sites: H; site: two neighbouring top atoms)", "what_changes": "the site's atoms", "here": "at two neighbouring top atoms (B–NH₂ and Ga–H), with one top atom in four uncovered"}, {"series": "recombinative desorption, as the reaction changes (crystal: GaN; face: (0001); cover of the other sites: H; site: two neighbouring top atoms; site's atoms: B and Ga)", "what_changes": "the reaction", "here": "NH₂* + H* → NH₃(g), at two neighbouring top atoms (B–NH₂ and Ga–H), with one top atom in four uncovered"}], "method": {"slab": "The slab has 8 atomic layers, and was built at the bulk's r²SCAN+rVV10 lattice constants. Its lowest two layers are held, as is the underside's ending of H on three dangling bonds in four and BF₃ on the fourth. The top's reconstruction and cover were chosen, and weren't tested against others. For this record DFT relaxed all but the 45 held atoms of the slab's 128 (Ga₄₇B₄N₄₉H₁₉F₉), in a periodic cell of 11.01 by 11.01 Å at 120° (1.05 nm²) that is 25 Å high.", "dft": "Plane-wave PAW DFT in our DFT code, with a cutoff of 570 eV (around which the plane waves fade out), a 2×2 mesh of k-points shifted from Γ by 0.5 and 0.5 of a step, Gaussian smearing of 0.02 eV and a dipole correction. Each gas is one molecule in a box, at the same cutoff. Structures were converged on r²SCAN+rVV10's own forces, to 0.03 eV/Å unless a doubt says otherwise, by our optimiser, in which a learned potential only chooses the next point. Each energy is then a single point with a search for lower electronic states, magnetic ones included. The values in HSE06-D3(BJ), rev-vdW-DF2, RPBE and ωB97M-V are such single points on r²SCAN+rVV10's structures, and not those methods' own minima or saddles. RPBE has no dispersion term, so can put a state that dispersion binds, as it does a large adsorbed molecule, far too high.", "search": "Paths were searched with the potential PET-MAD (PET-MAD-S 1.6, learned from r²SCAN without spin), with D3(BJ) added. From 1 choice of reacting atoms it relaxed 95 poses with the bonds half made, tried to climb from 1 of them to saddles, and drove the bonds from 10 other starts, and found 10 paths, repeats included. One of the lowest paths was then tried in DFT. Each saddle has a negative curvature in DFT, and was followed down on both sides. A lower path, or another reaction altogether, may exist.", "zero_point_terms": "They are harmonic, from the vibrations of 11 atoms at and around the reacting bonds, with all the others held. Each is for r²SCAN+rVV10's own states, and needn't suit a method whose value is between others."}, "known_errors": ["This sort of step missed our check against measurements. Against 6 measured barriers to the desorption of H₂ from Si, Ge and diamond, and of HCl and HBr from Ge, with zero-point terms added and the lowest of our mechanisms for each, r²SCAN+rVV10 was off by 0.33 eV on average (15% of their mean size), and too high in 4. On the same structures the error was 0.34 eV (15%) in HSE06-D3(BJ), 0.43 eV (19%) in rev-vdW-DF2, 0.49 eV (21%) in RPBE. Of 8 differences over 0.3 eV between those cases, r²SCAN+rVV10 had the right sign in 8, and was off by 0.63 eV (39%) on average. Most of the references rest on desorption peaks with an assumed prefactor, and are uncertain by about 15%. The largest misses, on diamond, are each for one mechanism. ", "In 94 random steps of this kind, a second search with two to four times the tries found a path more than 0.1 eV lower, or one with no barrier, in 6, where barriers averaged 1.0 eV. Six slower ones hadn't ended, and neither search can find a mechanism that wasn't among its routes.", "On our structures, mostly of non-metals, VASP's single points repeated 133 of r²SCAN+rVV10's barriers to 0.008 eV on average (1% of their mean size), and 159 reaction energies to 0.012 eV (1%). A finer k-mesh moved such values by under 0.01 eV on average (under 1%), and by 0.17 eV at most.", "Energies are electronic ones, extrapolated to no smearing, with no zero-point, thermal or entropy terms and no spin–orbit coupling. They hold for this slab and coverage, and the slab's size wasn't varied for this case."], "doubts": ["Some of these results are doubtful; see the notes after them."], "reacting_bonds": {"site_and_mechanism": "the two groups join and leave", "bonds_to_form": ["N126–H125"], "bonds_to_break": ["Ga3–H125"], "bonds_free_to_break_or_stay": ["B6–N126"]}, "outcome": "One saddle was found on the path. The path's largest rise is from the surface before the step to the products apart.", "values": [{"quantity": "barrier", "definition": "The energy of the saddle less that of the surface before the step.", "eV": {"r²SCAN+rVV10": 1.4, "HSE06-D3(BJ)": 1.47, "rev-vdW-DF2": 1.21, "RPBE": 1.26, "ωB97M-V": 1.69}, "agreement": "The slab's 4 methods with dispersion span 0.48 eV, or 34% of r²SCAN+rVV10's value.", "zero_point_term_to_add_eV": {"r²SCAN+rVV10": -0.04}}, {"quantity": "reverse barrier", "definition": "The energy of the saddle less that of the path's end.", "eV": {"r²SCAN+rVV10": 0.48, "HSE06-D3(BJ)": 0.56, "rev-vdW-DF2": 0.51, "RPBE": 0.52, "ωB97M-V": 0.7}, "agreement": "The slab's 4 methods with dispersion span 0.22 eV, or 46% of r²SCAN+rVV10's value.", "zero_point_term_to_add_eV": {"r²SCAN+rVV10": -0.17}}, {"quantity": "largest rise", "definition": "Each method's own largest rise from one state to a later one, between the reactants and the products, among the states that it calculated. In r²SCAN+rVV10 it's from the surface before the step to the products apart.", "eV": {"r²SCAN+rVV10": 2.27, "HSE06-D3(BJ)": 2.27, "rev-vdW-DF2": 1.86, "RPBE": 1.26, "ωB97M-V": 2.24}, "agreement": "The slab's 4 methods with dispersion span 0.41 eV, or 18% of r²SCAN+rVV10's value.", "zero_point_term_to_add_eV": {"r²SCAN+rVV10": -0.02}}, {"quantity": "reaction energy", "definition": "The energy of the products apart less that of the surface before the step. It's negative where the step releases energy. The surface after is the lowest of 2 relaxed forms.", "eV": {"r²SCAN+rVV10": 2.27, "HSE06-D3(BJ)": 2.27, "rev-vdW-DF2": 1.86, "RPBE": 1.23, "ωB97M-V": 2.24}, "agreement": "The slab's 4 methods with dispersion agree on the sign, and span 0.41 eV, or 18% of r²SCAN+rVV10's value. RPBE, without dispersion, has the same sign as r²SCAN+rVV10.", "zero_point_term_to_add_eV": {"r²SCAN+rVV10": -0.02}}, {"quantity": "reaction energy before anything leaves", "definition": "The energy of the path's end less that of the surface before the step.", "eV": {"r²SCAN+rVV10": 0.92, "HSE06-D3(BJ)": 0.91, "rev-vdW-DF2": 0.69, "RPBE": 0.74, "ωB97M-V": 0.99}, "agreement": "The slab's 4 methods with dispersion agree on the sign, and span 0.30 eV, or 33% of r²SCAN+rVV10's value. RPBE, without dispersion, has the same sign as r²SCAN+rVV10.", "zero_point_term_to_add_eV": {"r²SCAN+rVV10": 0.14}}, {"quantity": "desorption energy of what leaves", "definition": "The energy of the products apart less that of the path's end. It includes the surface's relaxation afterwards, and no barrier to it was searched for.", "eV": {"r²SCAN+rVV10": 1.35, "HSE06-D3(BJ)": 1.36, "rev-vdW-DF2": 1.17, "RPBE": 0.49, "ωB97M-V": 1.25}, "agreement": "The slab's 4 methods with dispersion agree on the sign, and span 0.19 eV, or 14% of r²SCAN+rVV10's value. RPBE, without dispersion, has the same sign as r²SCAN+rVV10.", "zero_point_term_to_add_eV": {"r²SCAN+rVV10": -0.15}}], "rate_constants": {"about": "log₁₀ of rates in s⁻¹ over one saddle at one site, by harmonic transition-state theory. Each takes its method's energies, and r²SCAN+rVV10's quantum vibrations of the atoms that the zero-point terms cover, with those under 50 cm⁻¹ raised to that. The spread is that of the methods with dispersion. It isn't the whole error, since tunnelling, other paths, anharmonic motion and the other atoms' entropy are left out. None is given where a barrier is too low for the theory, or from a molecule that the method binds by under 3kT. They haven't been checked against measurements, and aren't rates of growth or etching.", "tables": [{"of": "From the surface before the step over the saddle. The products lie above this saddle, so the whole step can be far slower.", "rates": [{"celsius": 700, "log10_per_second": {"r²SCAN+rVV10": 5.7, "HSE06-D3(BJ)": 5.3, "rev-vdW-DF2": 6.7, "RPBE": 6.5, "ωB97M-V": 4.2}, "spread_in_decades": 2.5}, {"celsius": 900, "log10_per_second": {"r²SCAN+rVV10": 6.9, "HSE06-D3(BJ)": 6.6, "rev-vdW-DF2": 7.8, "RPBE": 7.6, "ωB97M-V": 5.7}, "spread_in_decades": 2.1}, {"celsius": 1100, "log10_per_second": {"r²SCAN+rVV10": 7.8, "HSE06-D3(BJ)": 7.5, "rev-vdW-DF2": 8.5, "RPBE": 8.3, "ωB97M-V": 6.7}, "spread_in_decades": 1.8}]}, {"of": "Backwards from the path's end over the saddle. The molecule can desorb instead, so this doesn't rank gases by how readily they react.", "rates": [{"celsius": 700, "log10_per_second": {"r²SCAN+rVV10": 11.1, "HSE06-D3(BJ)": 10.6, "rev-vdW-DF2": 10.9, "RPBE": 10.9, "ωB97M-V": 9.9}, "spread_in_decades": 1.2}, {"celsius": 900, "log10_per_second": {"r²SCAN+rVV10": 11.4, "HSE06-D3(BJ)": 11.0, "rev-vdW-DF2": 11.2, "RPBE": 11.2, "ωB97M-V": 10.4}, "spread_in_decades": 1.0}, {"celsius": 1100, "log10_per_second": {"r²SCAN+rVV10": 11.6, "HSE06-D3(BJ)": 11.3, "rev-vdW-DF2": 11.5, "RPBE": null, "ωB97M-V": 10.8}, "spread_in_decades": 0.8}]}]}, "states": {"about": "All of these are r²SCAN+rVV10's, unless a key names another method. An atom's number is its place in the cell, and a bonded neighbour is any atom within about 1.3 times the sum of the covalent radii, which at a saddle can be a mere contact. Energies count from the surface before the step, with any arriving gas far away. An imaginary wavenumber is from DFT's curvature along a direction that the optimiser's model gave, so its size is a lower limit. Stiff vibrations are the harmonic ones above 1300 cm⁻¹, of the atoms around the reacting bonds alone. A slab's gap and edges are those of the whole thin slab at its k-points, surface states and underside included, so they aren't the material's own. Those points omit Γ, so they can overstate even the slab's gap, and serve only to compare states. Where a molecule has no bound empty level, its LUMO is a state of its box. The dipole is the whole cell's, and is positive where its positive end is on top.", "in_order": [{"state": "the surface before the step", "is": "a minimum", "energy_eV": 0.0, "lengths_Å": {"N126–H125": 3.01, "Ga3–H125": 1.54, "B6–N126": 1.48}, "stiff_vibrations_per_cm": [1621, 2001, 3522, 3607], "bonded_neighbours_Å": {"Ga3": "H125 1.54, N13 1.97, N17 2.02, N15 2.02", "B6": "N126 1.48, N17 1.62, N16 1.66, N20 1.78", "H125": "Ga3 1.54", "N126": "H127 1.01, H128 1.01, B6 1.48"}, "bader_charges_e": {"Ga3": 1.49, "B6": 2.23, "H125": -0.37, "N126": -1.53}, "gap_eV": {"r²SCAN+rVV10": 2.77, "HSE06-D3(BJ)": 3.73}, "band_edges_from_the_vacuum_eV": {"r²SCAN+rVV10": {"highest_filled": -6.5, "lowest_empty": -3.73}, "HSE06-D3(BJ)": {"highest_filled": -7.09, "lowest_empty": -3.36}}, "dipole_e_Å": 0.76}, {"state": "the path's start", "is": "a minimum", "energy_eV": 0.0, "lengths_Å": {"N126–H125": 3.01, "Ga3–H125": 1.54, "B6–N126": 1.48}, "stiff_vibrations_per_cm": [1621, 2001, 3522, 3607], "bonded_neighbours_Å": {"Ga3": "H125 1.54, N13 1.97, N17 2.02, N15 2.02", "B6": "N126 1.48, N17 1.62, N16 1.66, N20 1.78", "H125": "Ga3 1.54", "N126": "H127 1.01, H128 1.01, B6 1.48"}, "bader_charges_e": {"Ga3": 1.49, "B6": 2.23, "H125": -0.37, "N126": -1.53}, "gap_eV": {"r²SCAN+rVV10": 2.77, "HSE06-D3(BJ)": 3.73}, "dipole_e_Å": 0.76}, {"state": "the saddle", "is": "a saddle", "energy_eV": 1.4, "lengths_Å": {"N126–H125": 1.44, "Ga3–H125": 1.79, "B6–N126": 1.55}, "angles_deg": {"Ga3–H125–N126": 135, "B6–N126–H125": 100}, "imaginary_wavenumber_per_cm": 1200, "stiff_vibrations_per_cm": [1360, 1594, 3460, 3548], "bonded_neighbours_Å": {"Ga3": "H125 1.79, N13 2.04, N15 2.09, N17 2.18", "B6": "N126 1.55, N17 1.57, N16 1.67, N20 1.69", "H125": "Ga3 1.79", "N126": "H128 1.01, H127 1.02, B6 1.55"}, "bader_charges_e": {"Ga3": 0.96, "B6": 2.24, "H125": 0.09, "N126": -1.35}, "gap_eV": {"r²SCAN+rVV10": 1.57, "HSE06-D3(BJ)": 2.2}, "dipole_e_Å": 0.89}, {"state": "the path's end", "is": "a minimum", "energy_eV": 0.92, "lengths_Å": {"N126–H125": 1.04, "Ga3–H125": 2.45, "B6–N126": 1.64}, "stiff_vibrations_per_cm": [1403, 1598, 1627, 3059, 3403, 3505], "bonded_neighbours_Å": {"Ga3": "N13 2.10, N15 2.17, N17 2.33", "B6": "N17 1.54, N126 1.64, N20 1.64, N16 1.66", "H125": "N126 1.04", "N126": "H128 1.02, H127 1.02, H125 1.04, B6 1.64"}, "bader_charges_e": {"Ga3": 0.63, "B6": 2.24, "H125": 0.41, "N126": -1.27}, "gap_eV": {"r²SCAN+rVV10": 1.34, "HSE06-D3(BJ)": 1.91}, "dipole_e_Å": 0.99}, {"state": "the surface after the step", "is": "a minimum", "bonded_neighbours_Å": {"Ga3": "N13 2.14, N15 2.23, N17 2.42", "B6": "N17 1.46, N20 1.54, N16 1.56"}, "bader_charges_e": {"Ga3": 0.64, "B6": 2.25}, "gap_eV": {"r²SCAN+rVV10": 1.35, "HSE06-D3(BJ)": 1.93}, "band_edges_from_the_vacuum_eV": {"r²SCAN+rVV10": {"highest_filled": -5.33, "lowest_empty": -3.97}, "HSE06-D3(BJ)": {"highest_filled": -5.53, "lowest_empty": -3.61}}, "dipole_e_Å": 0.6}, {"state": "the leaving gas", "is": "a molecule of NH₃", "lengths_Å": {"N126–H125": 1.01}, "stiff_vibrations_per_cm": [1669, 1670, 3472, 3592, 3593], "bonded_neighbours_Å": {"H125": "N126 1.01", "N126": "H128 1.01, H125 1.01, H127 1.01"}, "bader_charges_e": {"H125": 0.35, "N126": -1.05}, "homo_lumo_gap_eV": {"r²SCAN+rVV10": 6.23, "HSE06-D3(BJ)": 6.76}}]}, "structures": {"about": "Positions in Å of the reacting groups and the atoms that hold them, with the vacuum along +z. The slab is periodic in its plane, so two bonded atoms may be printed a cell apart. The minima and saddles are r²SCAN+rVV10's.", "the path's start": "Ga3 1.00 1.63 16.53; B6 3.59 3.08 16.29; N13 1.80 0.00 15.78; N15 -0.87 1.57 15.76; N16 4.48 1.80 15.71; N17 2.07 3.16 15.75; N20 4.47 4.54 15.77; H125 0.83 1.67 18.06; N126 3.56 2.90 17.75; H127 4.44 2.84 18.25; H128 2.90 3.45 18.29", "the saddle": "Ga3 1.06 1.62 16.69; B6 3.59 3.17 16.22; N13 1.79 -0.03 15.74; N15 -0.84 1.57 15.82; N16 4.45 1.81 15.75; N17 2.11 3.24 15.69; N20 4.48 4.54 15.78; H125 2.30 2.18 17.85; N126 3.47 3.02 17.76; H127 4.28 2.65 18.24; H128 3.15 3.85 18.26", "the path's end": "Ga3 1.00 1.57 16.86; B6 3.63 3.22 16.16; N13 1.78 -0.04 15.75; N15 -0.89 1.55 15.79; N16 4.46 1.84 15.75; N17 2.15 3.25 15.73; N20 4.50 4.56 15.76; H125 2.92 2.49 18.08; N126 3.64 3.18 17.80; H127 4.55 2.90 18.19; H128 3.37 4.06 18.22"}, "notes_on_the_results": {"doubts": ["The search met a form of the surface 0.21 eV below the one that it began from, and energies count from the lower. A state that doesn't share that form may be too high by about as much."]}, "run_times": ["relaxations with the learned potential PET-MAD and D3(BJ) (128 atoms): 62 s on 8 vCPUs (AMD EPYC).", "search for the step's paths with the learned potential PET-MAD and D3(BJ) (128 atoms): 945 s on 16 vCPUs (AMD EPYC).", "r²SCAN+rVV10 relaxation in our DFT code, with the learned potential PET-MAD choosing the steps, 3 runs (124 to 128 atoms): 120 to 404 s each on 16 vCPUs (AMD EPYC, Intel Xeon).", "r²SCAN+rVV10 single point in our DFT code, with a search for lower electronic states, 7 runs (124 to 128 atoms): 117 to 818 s each on 16 vCPUs (AMD EPYC, AMD EPYC 9755, Intel Xeon, Intel Xeon 6975P-C).", "r²SCAN+rVV10 search for saddles and their ends in our DFT code, with the learned potential PET-MAD choosing the steps (128 atoms): 1,732 s on 16 vCPUs (AMD EPYC).", "r²SCAN+rVV10 relaxation of a molecule in our DFT code, with the learned potential PET-MAD choosing the steps (4 atoms): 27 s on 8 vCPUs (AMD EPYC).", "r²SCAN+rVV10 single point of a molecule in our DFT code, with a search for lower electronic states (4 atoms): 21 s on 8 vCPUs (Intel Xeon).", "rev-vdW-DF2 single point of a molecule in our DFT code, with a search for lower electronic states (4 atoms): 15 s on 8 vCPUs (AMD EPYC).", "RPBE single point of a molecule in our DFT code, with a search for lower electronic states (4 atoms): 12 s on 8 vCPUs (Intel Xeon).", "HSE06-D3(BJ) single point of a molecule in our DFT code, with a search for lower electronic states (4 atoms): 22 s on 8 vCPUs (Intel Xeon).", "ωB97M-V single point of a molecule in our DFT code, with a search for lower electronic states (4 atoms): 67 s on 8 vCPUs (Intel Xeon).", "rev-vdW-DF2 single point in our DFT code, with a search for lower electronic states (128 atoms): 209 s on 16 vCPUs (Intel Xeon).", "RPBE single point in our DFT code, with a search for lower electronic states (128 atoms): 288 s on 16 vCPUs (Intel Xeon).", "HSE06-D3(BJ) single point in our DFT code, with a search for lower electronic states (128 atoms): 24 s on one H100.", "ωB97M-V single point in our DFT code, with a search for lower electronic states (128 atoms): 63 s on one H100.", "rev-vdW-DF2 single points on 4 structures in our DFT code, with a search for lower electronic states (128 atoms): 610 s on 16 vCPUs (AMD EPYC).", "RPBE single points on 4 structures in our DFT code, with a search for lower electronic states (128 atoms): 657 s on 16 vCPUs (Intel Xeon).", "HSE06-D3(BJ) single points on 4 structures in our DFT code, with a search for lower electronic states (128 atoms): 100 s on one H100.", "ωB97M-V single points on 4 structures in our DFT code, with a search for lower electronic states (128 atoms): 271 s on one H100.", "r²SCAN+rVV10 force constants by finite differences in our DFT code, 5 runs (124 to 128 atoms): 835 to 1,897 s each on 16 vCPUs (AMD EPYC, Intel Xeon, Intel Xeon 6975P-C).", "r²SCAN+rVV10 force constants by finite differences in our DFT code (4 atoms): 92 s on 8 vCPUs (Intel Xeon)."]}